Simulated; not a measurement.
{"formula": "Ir2Zn6Ga", "space_group": "C2/m", "property": "Bader charges", "method": {"name": "r²SCAN, with Bader's analysis of the density", "program": "our DFT code", "known_error": "In our tests on over 100 crystals, our DFT code's and VASP's mean charges of an element differed by 0.01 e in the median, and by about 0.3 e at most, in perchlorates, where our DFT code's match a calculation with all the electrons."}, "notes": ["Sites are numbered by element in the order of the structure's list, and are given only where an element's atoms differ by 0.05 e or more.", "A Bader charge is not an oxidation state: in a salt it's usually smaller, and in an alloy it also counts how the atoms share the space.", "Our own script averages the atoms' charges, and gives any maximum of the density on a bond between two like atoms of a non-metal or metalloid to those atoms.", "Electrons between the atoms, as in an electride, count as an atom's unless the density has a maximum there.", "The values leave out spin–orbit coupling."], "structure": {"cell": {"a": 11.973, "b": 3.792, "c": 5.858, "beta": 110.37}, "sites": [["Ir", "4i", 0.4466, 0, 0.6957], ["Zn", "4i", 0.1046, 0, 0.6524], ["Zn", "4i", 0.2268, 0, 0.3444], ["Zn", "4i", 0.326, 0, 0.9989], ["Ga", "2a", 0, 0, 0]], "relaxed_in": "r²SCAN", "starting_structure": "a calculated one from the Alexandria database"}, "values": {"mean_charges_e": {"Ir": -1.01, "Zn": 0.24, "Ga": 0.58}, "charges_of_unlike_sites_e": {"Zn1": 0.35, "Zn2": 0.27, "Zn3": 0.1}, "mean_basin_volumes_Å3": {"Ir": 19.6, "Zn": 12.3, "Ga": 11.5}}, "ground_state": {"method": "r²SCAN", "program": "our DFT code", "energy_above_hull_meV_per_atom": 87, "magnetic_order": "none"}, "run_times": {"this_property": ["Our DFT code, r²SCAN single point with Bader charges (9 atoms, 784 k-points): 17 s on 16 vCPUs (AMD EPYC)."]}}